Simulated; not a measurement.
{"formula": "Hg2P2Se6", "space_group": "C2/c", "property": "refractive index and optical absorption", "method": {"name": "r²SCAN+rVV10 by independent particles, moved to HSE06's gap, without excitons, local fields, phonons or spin–orbit coupling", "program": "dft", "known_error": "In our tests on 54 crystals with direct gaps over 1.2 eV, it missed the refractive index measured below the gap by 3% on average, while Abbe numbers were about a quarter too high, and absorption near the edge was often only half the measured."}, "notes": ["Local fields would lower the index and the absorption most for light polarised perpendicular to its layers. In our tests on four layered semiconductors, that index less the one within the layers was 0.2 to 0.6 too high, so a large birefringence may be half the real one, and a small one many times too small or of the wrong sign. If p, d or f levels of Hg form a band edge, spin–orbit coupling mixes them, which can brighten a weak or forbidden transition, though not one that parity forbids, and can shrink the spread between polarisations.", "The onsets share the error of HSE06's gap. In our tests on 150 semiconductors to which it gave 1 to 4 eV, HSE06 missed the measured gap by 0.3 eV on average, and was up to about 1 eV too narrow in ionic ones.", "The remaining notes are on the crystal's structure and ground state.", "The gap in r²SCAN+rVV10 is typically 20 to 30% too narrow, by our tests."], "caution": "Some of these results are doubtful; see the notes after them.", "values": {"refractive_index_at_long_wavelengths": 2.91, "electronic_permittivity": 8.44, "refractive_index_at_589_nm": 3.39, "refractive_index_at_589_nm_by_polarisation": {"perpendicular to the ab plane": 2.94, "along a": 3.56, "along b": 3.61}, "birefringence_at_long_wavelengths": 0.456, "birefringence_at_589_nm": 0.673, "abbe_number": null, "onset_of_direct_absorption_at_1_per_μm_eV": 2.05, "onset_above_band_gap_eV": 0.15, "onset_of_direct_absorption_at_10_per_μm_eV": 2.68, "direct_absorption_at_589_nm_per_μm": 1.2, "efficiency_of_an_ideal_solar_cell_0.5_μm_thick_by_direct_absorption_percent": 20.7}, "structure": {"cell": {"a": 6.572, "b": 11.445, "c": 13.691, "beta": 98.28}, "sites": [["Hg", "8f", 0.1765, 0.0918, 0.4393], ["P", "8f", 0.206, 0.2339, 0.9168], ["Se", "8f", 0.1188, 0.4186, 0.1227], ["Se", "8f", 0.1279, 0.1996, 0.6124], ["Se", "8f", 0.2142, 0.1096, 0.1583]], "relaxed_in": "r²SCAN+rVV10", "starting_structure": "a measured one from the Crystallography Open Database"}, "ground_state": {"method": "r²SCAN+rVV10", "program": "dft", "energy_above_hull_meV_per_atom": 0, "magnetic_order": "none"}, "notes_on_the_results": {"notes": ["Every transition is moved up by 0.48 eV, which makes the least direct gap 1.92 eV, as in HSE06. The band gap in HSE06 is 1.90 eV, and without phonons nothing is absorbed between the two.", "The transition across r²SCAN+rVV10's least direct gap, at Γ, is forbidden or nearly so: its Kane energy 2|p|²/m is under 0.01 eV. The first transition at that point whose mean Kane energy is 1 eV or more lies 0.26 eV higher.", "Some polarisation reaches 1 per μm at 1.98 eV, and at 2.25 eV all of them do, a spread of 0.27 eV. The first polarisation lies at 38° from a and the last at 15° from c, 76° apart.", "Up to 9 eV, the mean ε₂, smoothed by 0.1 eV, has peaks of 13 at 4.2 eV and 7.1 at 6.9 eV.", "Light of 589 nm lies above the direct gap, so the index there is the real part of a complex one, which we haven't tested and which can change fast with the wavelength. The mean index rises by 0.4198 from 656 to 486 nm, for an Abbe number of 5.7, which doesn't count, since the crystal absorbs at or near those wavelengths.", "Sunlight (AM1.5G) offers 17.0 mA/cm² above the band gap of 1.90 eV, of which a film 500 nm thick on a mirror, with no reflection at its front, absorbs 14.1. With only the radiative loss of a perfect absorber with that gap, a film's efficiency would be 20.7%.", "Spin–orbit coupling, which is left out, narrows the least direct gap by 0.06 eV, and may move the onsets by as much."]}, "run_times": {"this_property": ["HSE06 single point with band energies (20 atoms, 30 k-points, bands at 7 k-points): 46 s on 32 vCPUs (AMD EPYC).", "r²SCAN+rVV10 single point with independent-particle optics (20 atoms, 40 k-points, 20-point k-mesh for the optics, 239 bands, k·p interpolation between the k-points): 38 s on 16 vCPUs (AMD EPYC).", "r²SCAN+rVV10 single point with independent-particle optics (20 atoms, 40 k-points, 1 k-point for the optics, 30 empty bands): 16 s on 16 vCPUs (AMD EPYC).", "Together these used 39 vCPU-minutes."]}}